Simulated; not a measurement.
{"formula": "CaMg14CrO16", "space_group": "Pmmm", "property": "orbital make-up of the electronic states", "method": {"name": "r²SCAN+U (U = 1 eV on Cr), with Löwdin's projections of the states", "program": "our DFT code", "known_error": "In our tests on eleven compounds of Cr to Ni, VASP's U, which acts on other orbitals than our DFT code's, gave the d states 1 to 9 points more of the valence edge, in one made the lowest empty state another band's, and moved the d states' centre up by up to 0.4 eV and the anion's p down by up to 0.6 in the five where those were compared, while another choice of orbitals often changes a share by 10 to 60% of itself."}, "notes": ["Our DFT code projects the states on free atoms' orbitals, made orthogonal by Löwdin's method, and our own script averages over energy, so counts and shares are approximate.", "A shell's centre is the mean energy of the middle 80% of its filled states, over all its element's atoms, and its marks are the means around their 10% and 90% points. Its count includes its share of the bonds, so a formally empty shell has one too.", "What a shell has below the lowest energy that is counted, as in the 2s bands of N, O and F, is left out, so its count can be short.", "Energies are from the valence-band top, and states are counted down to −12 eV. A shell may have gaps between its marks, so its centre is a mean and needn't be a level. Weight in a distant band can pull a mark far out, and the centre too.", "The U lowers the filled states of the shell that it acts on and raises the empty ones, so these figures depend on its size.", "The shares of the highest filled and the lowest empty state are means over any states that are degenerate with them. Those within 0.3 eV can differ, since a flatter band nearby can outweigh that state.", "The rest of the states lies in shells that aren't named, such as most elements' outer s, or in no orbital, as between the atoms. Most metals' empty p shells aren't projected on, so their neighbours' counts and shares take in part of that weight.", "The empty d shell of Ca is projected on for the shares, and not for the counts.", "The d shell of Ca is wide enough to take in part of the neighbours' states, so its weight in the filled states can be too high.", "The remaining notes are on the crystal's structure and ground state.", "In our tests on oxides, the gap in r²SCAN with a U missed measured ones by 0.5 eV on average, and was about as often too wide as too narrow.", "r²SCAN+U can choose the wrong magnetic order, or give one to a crystal that really has none.", "With a U, an order of the d orbitals can distort a crystal far more than it really does."], "caution": "The crystal's structure or ground state is in some doubt; see the notes after the results.", "values": {"filled_shells": {"Cr 3d": {"electrons_per_atom": 4.5, "centre_eV": -3.03, "lower_mark_eV": -7.1, "upper_mark_eV": -0.5}, "O 2p": {"electrons_per_atom": 5.5, "centre_eV": -5.98, "lower_mark_eV": -7.9, "upper_mark_eV": -4.7}}, "shares_within_0.3_eV_of_the_valence_band_top_percent": {"Cr 3d": 70, "O 2p": 24, "the rest": 6}, "shares_within_0.3_eV_of_the_conduction_band_bottom_percent": {"Cr 3d": 74, "O 2p": 14, "the rest": 12}, "shares_of_the_highest_filled_state_percent": {"Cr 3d": 69, "O 2p": 25, "the rest": 7}, "shares_of_the_lowest_empty_state_percent": {"Cr 3d": 67, "O 2p": 11, "the rest": 22}, "other_spins_edge_below_the_valence_band_top_eV": 4.01, "other_spins_edge_above_the_conduction_band_bottom_eV": 0.43, "top_and_bottom_have_opposite_spins": false}, "structure": {"cell": {"a": 4.281, "b": 8.461, "c": 8.582}, "sites": [["Ca", "1a", 0, 0, 0], ["Mg", "1c", 0, 0, 0.5], ["Mg", "1e", 0, 0.5, 0], ["Mg", "2o", 0.5, 0.2557, 0], ["Mg", "2p", 0.5, 0.2513, 0.5], ["Mg", "2s", 0.5, 0, 0.2561], ["Mg", "2t", 0.5, 0.5, 0.2474], ["Mg", "4u", 0, 0.2545, 0.251], ["Cr", "1g", 0, 0.5, 0.5], ["O", "1b", 0.5, 0, 0], ["O", "1d", 0.5, 0, 0.5], ["O", "1f", 0.5, 0.5, 0], ["O", "1h", 0.5, 0.5, 0.5], ["O", "2m", 0, 0.2619, 0], ["O", "2n", 0, 0.2541, 0.5], ["O", "2q", 0, 0, 0.2645], ["O", "2r", 0, 0.5, 0.2392], ["O", "4v", 0.5, 0.2501, 0.2509]], "relaxed_in": "r²SCAN+U (U = 1 eV on Cr)", "starting_structure": "a calculated one from the Materials Project"}, "ground_state": {"method": "r²SCAN+U", "program": "our DFT code", "energy_above_hull_meV_per_atom": 74, "magnetic_order": "ferromagnetic", "kind_of_order_is_decided_in_this_method": false}, "notes_on_the_results": {"notes": ["The remaining notes are on the crystal's structure and ground state.", "The crystal's relaxation began in space group P4/mmm with 32 atoms in the primitive cell, and didn't keep that symmetry.", "The lowest calculated mixture of competing phases rests on the fitted energy of Cr, with which that metal's compounds are usually off by 0.1 eV for each of its atoms, and seldom by over 0.3. Alloys and other metal-rich compounds of Cr are left out in r²SCAN+U, and one of them might lower the mixture.", "The magnetic order is undecided, since the lowest states are too close to rank with confidence.", "The gap depends on the order: in r²SCAN+U and on the same k-points, another state, with opposed spins and no net moment, has a gap that is 0.07 eV wider.", "The electrons with a U may settle in several states, and this is the lowest that a search found in this cell."]}, "run_times": {"this_property": ["Our DFT code, r²SCAN+U single point with density of states, 2 runs (32 atoms, 112 k-points, 637-point k-mesh for the density of states, spin-polarised): 75 s to 3.4 min each on 16 vCPUs.", "Of these, the runs added for the analysis of the shells (methods run: r²SCAN+U) used 20 vCPU-minutes.", "Of these, the runs added for the analysis of the band edges (methods run: r²SCAN+U) used 54 vCPU-minutes.", "A calculation may also rest on runs that weren't added for it."]}}